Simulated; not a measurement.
{"formula": "PtCr2O8", "space_group": "C2/m", "property": "spin–orbit splittings at the band edges", "method": {"name": "r²SCAN with spin–orbit coupling", "program": "dft", "known_error": "In our tests on 11 semiconductors with no atom heavier than tellurium, r²SCAN's split-off energies were typically 5% under the measured ones (in Carrier and Wei, arXiv:cond-mat/0403409), while its gaps are usually too narrow, and its spin splittings have had only one test against measurement (Sakano et al., arXiv:1205.3005)."}, "notes": ["The bands, and so the gap, were made self-consistent with spin–orbit coupling, with no atom moved.", "The crystal has an inversion, which with time reversal keeps every level twofold, so no band's spins are split.", "Coordinates of k are in the reciprocal axes of the conventional cell."], "caution": "The crystal's structure or ground state is in some doubt; see the notes after the results.", "values": {"r²SCAN_gap_without_the_coupling_eV": 0.99, "r²SCAN_gap_with_the_coupling_eV": 1.0, "valence_top_at": "near k = (0.42, 0.5, 0.5)", "conduction_bottom_at": "near k = (0.44, 0, 0.17)", "valence_spin_splitting_meV": 0, "valence_spin_splitting_coefficient_α_eV_Å": 0, "conduction_spin_splitting_meV": 0, "conduction_spin_splitting_coefficient_α_eV_Å": 0}, "structure": {"cell": {"a": 8.384, "b": 5.516, "c": 5.968, "beta": 88.48}, "sites": [["Pt", "2a", 0, 0, 0], ["Cr", "4i", 0.3583, 0, 0.2491], ["O", "4i", 0.2307, 0, 0.04], ["O", "4i", 0.2732, 0, 0.4844], ["O", "8j", 0.0238, 0.251, 0.7658]], "relaxed_in": "r²SCAN+rVV10", "starting_structure": "a calculated one, made by putting other elements into a structure from the Materials Project or the Crystallography Open Database and relaxing it with the learned potential PET-OMat"}, "ground_state": {"method": "r²SCAN+rVV10", "program": "dft", "energy_above_hull_meV_per_atom": 27, "magnetic_order": "none"}, "notes_on_the_results": {"notes": ["Without the coupling, neither edge is a threefold level that lies clear of the other bands, so no split-off energy is given.", "The remaining notes are on the crystal's structure and ground state.", "In our tests on compounds of Rh, Ir, Pd, Pt or Au with oxygen or a halogen, so narrow a gap in r²SCAN+rVV10 was typically 45 to 65% narrower than HSE06's, which may itself be too wide."]}, "run_times": {"this_property": ["r²SCAN single point, 2 runs (11 atoms): 7 s (64 k-points) and 12 s (300 k-points) on 4 vCPUs (AMD EPYC).", "r²SCAN single point with band energies, 2 runs (11 atoms, 64 k-points): 6 s (bands at 27 k-points) and 9 s (bands at 115 k-points) on 4 vCPUs (AMD EPYC).", "r²SCAN+SOC single point with band energies (11 atoms, 64 k-points, with a search for the band edges over many further k-points): 11 s on 16 vCPUs (AMD EPYC).", "Together these used 5.2 vCPU-minutes."]}}